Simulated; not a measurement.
{"formula": "CaNi2", "space_group": "Fd-3m", "property": "Bader charges", "method": {"name": "r²SCAN, with Bader's analysis of the density", "program": "our DFT code", "known_error": "In our tests on over 100 crystals, our DFT code's and VASP's mean charges of an element differed by 0.01 e in the median, and by about 0.3 e at most, in perchlorates, where our DFT code's match a calculation with all the electrons."}, "notes": ["A Bader charge is not an oxidation state: in a salt it's usually smaller, and in an alloy it also counts how the atoms share the space.", "Our own script averages the atoms' charges, and gives any maximum of the density on a bond between two like atoms of a non-metal or metalloid to those atoms.", "Electrons between the atoms, as in an electride, count as an atom's unless the density has a maximum there."], "caution": "The crystal's structure or ground state is in some doubt; see the notes after the results.", "structure": {"origin_choice": 2, "cell": {"a": 7.12}, "sites": [["Ca", "8a", 0.125, 0.125, 0.125], ["Ni", "16d", 0.5, 0.5, 0.5]], "relaxed_in": "r²SCAN", "starting_structure": "a calculated one from the Materials Project"}, "values": {"mean_charges_e": {"Ca": 1.25, "Ni": -0.63}, "mean_basin_volumes_Å3": {"Ca": 12.5, "Ni": 16.3}}, "ground_state": {"method": "r²SCAN", "program": "our DFT code", "energy_above_hull_meV_per_atom": 0, "magnetic_order": "ferromagnetic", "kind_of_order_is_decided_in_this_method": false}, "notes_on_the_results": {"notes": ["The remaining notes are on the crystal's structure and ground state.", "The magnetic order is undecided, since the lowest states are too close to rank with confidence. DFT often gives a metal weak moments that the real one lacks, so this one's may not be real."]}, "run_times": {"this_property": ["Our DFT code, r²SCAN single point with Bader charges (6 atoms, 1,024 k-points, spin-polarised): 13 s on 4 vCPUs (AMD EPYC)."]}}